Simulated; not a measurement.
{"formula": "HfZrO4", "space_group": "Cmmm", "property": "point defect", "of": {"defect": "F on O's site", "site": ["O", "4g", 0.3043, 0, 0]}, "method": {"name": "HSE06 supercell at one k-point, with the atoms relaxed from where r²SCAN left them after a search in PBEsol, and corrected for its size, with r²SCAN's changes of energy in a larger supercell of 144 atoms", "program": "VASP 6.6.1, with our DFT code for the band gap and the permittivities, and pydefect 0.10.1 for the correction", "known_error": "Twenty donors' levels were 0.13 eV from measured ones on average, but the eight deeper than 0.1 eV were 0.3 off and the worst 1.2; those tests had no larger supercell and no relaxation in the hybrid."}, "notes": ["Only the nearest neighbours are listed, so longer bonds may be left out. An element's sites are numbered in the order in which the structure lists them.", "The remaining notes are on the crystal's structure and ground state.", "The gap in r²SCAN is typically 20 to 30% too narrow, by our tests."], "caution": "Some of these results are doubtful; see the notes after them.", "values": {"host_band_gap_eV": 5.31, "stable_charges": null, "transition_levels": [{"charges": "+1/0", "above_valence_band_eV": null, "below_conduction_band_eV": null}, {"charges": "0/-1", "above_valence_band_eV": null, "below_conduction_band_eV": null}]}, "structure": {"cell": {"a": 6.856, "b": 6.871, "c": 3.238}, "sites": [["Hf", "2a", 0, 0, 0], ["Zr", "2c", 0.5, 0, 0.5], ["O", "4g", 0.3043, 0, 0], ["O", "4j", 0, 0.1935, 0.5]], "relaxed_in": "r²SCAN", "starting_structure": "a calculated one from the Materials Project"}, "ground_state": {"method": "r²SCAN", "program": "our DFT code", "energy_above_hull_meV_per_atom": 52, "magnetic_order": "none"}, "notes_on_the_results": {"notes": ["Charges from +1 to −1 were calculated, in a supercell of 72 atoms whose images lie 9.7 Å apart. There, at one mean-value k-point, away from Γ, VASP relaxed 17 defect structures with PBEsol, and then, with r²SCAN, the best at each charge that the defect held. A relaxation stops, often at its first step in the second functional, once it is predicted to gain under 4 meV more in the first or 8 meV in the second, and that gain is counted. One that runs out of steps may have up to 50 meV left. The size correction (after Kumagai and Oba) uses a static permittivity of 27 to 32 by axis. Each of two sites of O had its own search through the charges. The numbers here are for the site O1, on which the defect costs least in r²SCAN, to within 0.05 eV, at a charge of 0.", "VASP then relaxed the perfect cell and four of the defect's structures in HSE06, on the same lattice. The perfect cell's atoms moved by up to 0.01 Å, which gained 0.01 eV, and the defect's structures were given the same moves beforehand. The valence-band top is the perfect cell's highest level, moved by r²SCAN's step from its k-point to the true top. The gap of 5.31 eV is HSE06's by our DFT code on r²SCAN's structure, plus the 0.01 eV by which relaxing widened it at the cell's k-point. These values leave out spin–orbit coupling, which hardly changes the ground state's gap.", "With r²SCAN, VASP also relaxed the states that are stable or nearly so in a larger supercell, of 144 atoms whose images lie 13.7 Å apart, and corrected them likewise. That changed their energies by −0.02 eV at +1, +0.06 eV at 0 and −0.03 eV at −1. HSE06 wasn't run in that cell, and its energies at those charges are given the same changes.", "As the Fermi level rises through the gap, the defect's charge seems to go from +1 to 0, then −1. (+1/0) isn't settled: at a charge of 0, the study in r²SCAN, with self-interaction taken out, traps its electron, and the hybrid binds it less than that study does, and by under 0.6 eV if at all, starting from a structure from that study. Whatever that state's energy, the charges +1 and −1 cross 5.13 eV above the valence-band top and 0.18 eV below the conduction-band bottom, so the donor level is at least that deep. (0/−1) isn't settled: at a charge of 0, the study in r²SCAN, with self-interaction taken out, traps its electron, and the hybrid binds it less than that study does, and by under 0.6 eV if at all, starting from a structure from that study. The charge of −1 may not be stable at all, since the state at a charge of 0 may lie lower.", "Counting from the valence-band top, the study from r²SCAN's energies, in HSE06's gap of 5.30 eV on r²SCAN's structure, has (+1/0) at 4.66 eV. That study's energy at a charge of 0 isn't plain r²SCAN's, whose self-interaction tends to spread a carrier. The trapped electron's energy is taken from its orbital, as calculated in the same structure without that carrier.", "At a charge of +1, it has 1 Hf at 2.22 Å, 2 Zr at 2.27 Å and 1 O at 2.69 Å, where O had 1 Hf at 2.09 Å, 2 Zr at 2.10 Å and 1 O at 2.67 Å. At a charge of −1, it has 1 Hf at 2.16 Å and 2 Zr at 2.25 Å, where O had 1 Hf at 2.09 Å and 2 Zr at 2.10 Å, and lies 0.5 Å off the site.", "The defect's own relaxation in HSE06 gained 0.01 eV at +1 and 0.01 eV at −1. With self-interaction taken out, the study in r²SCAN traps an electron 0.63 eV from the conduction-band bottom, at a charge of 0. Methods can differ by half an eV or more on such a carrier, even on one structure.", "The levels on the other site are only for information, and are from r²SCAN's energies in the first supercell, counted from HSE06's valence-band top. On O2 it costs 0.04 eV less in mid-gap, and has (+1/0) at 4.82 eV.", "These further numbers aren't settled. A state at a charge of 0 isn't counted, since a carrier is bound less than in r²SCAN with its self-interaction taken out. If it is counted, then by HSE06's own states, at +1, 0 and −1, (+1/0) lies 0.28 eV below the conduction-band bottom, and (0/−1) lies 0.07 eV below the conduction-band bottom.", "No starting structure put a second electron into the first one's distortion, so a state with two may lie lower than any here, which would deepen its level or add one.", "HSE06 often makes so wide a gap too narrow, by a few tenths of an eV or, in the widest, by over 2 eV, so levels may lie further from one edge or both than is given, and one just inside the true gap may be missed.", "The remaining notes are on the crystal's structure and ground state.", "Another structure of this formula, one from the Materials Project in space group I4_1md, lies 15 meV per atom below the crystal."]}, "run_times": {"this_property": ["Our DFT code, r²SCAN single point (6 atoms, 128 k-points): 6 s on 4 vCPUs (AMD EPYC).", "Our DFT code, HSE06 single point (6 atoms, 64 k-points): 6 s on 16 vCPUs (AMD EPYC).", "Our DFT code, r²SCAN single point with band energies (6 atoms, 216 k-points, bands at 4 k-points): 4 s on 4 vCPUs (AMD EPYC).", "Our DFT code, r²SCAN DFPT Γ-point phonons, permittivity and Born charges with their ground state (6 atoms, 128 k-points, 128-point k-mesh for the density and further k-points of its own for the field's response): 28 s on 4 vCPUs (AMD EPYC).", "pydefect, finite-size charge corrections, 28 runs: 2 to 4 s each on 4 vCPUs, summing to 61 s.", "Its runs, timed or not, include those on the perfect crystal, and the semilocal search for the defect's structures."]}}